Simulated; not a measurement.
{"formula": "TlMnCl3", "space_group": "Pm-3m", "property": "relaxed structure and ground state", "method": {"name": "HSEsol", "program": "dft", "in_general": "The crystal is relaxed with density functional theory in a plane-wave PAW code, using HSEsol, a hybrid of PBEsol with a quarter of exact exchange at short range, with spin. DFT starts from a learned potential's guess (PET-MAD or PET-OMat) where that lies near the starting structure, and from the starting structure too where the guess goes far. A few collinear magnetic orders are tried wherever a moment survives, and the relaxation keeps the starting symmetry unless such an order lowers it. All this is at 0 K, for perfectly ordered crystals, without zero-point energy, spin–orbit coupling, a Hubbard U or long-range dispersion forces. Here r²SCAN relaxes each crystal first and searches its magnetic orders. HSEsol then relaxes it again on a coarser k-mesh, and its energy is corrected to the usual mesh by the change that r²SCAN shows between the two. In HSE06, where we tested it, that leaves an error of about 2 meV per atom in an insulator, and up to 20 in a metal. Where both functionals give a crystal no moments and a gap of over 0.15 eV, and r²SCAN shows that the coarser mesh displaces its structure, that is corrected in the same way.", "caveats": ["Spin–orbit coupling, which is left out, may narrow this gap. In our tests on 202 insulators with thallium, pooled over methods from PBE and r²SCAN to hybrids and G₀W₀, it took 0.15 eV off the gap in the median, and up to 1.0.", "HSEsol keeps HSE06's screening length, which HSE06's authors chose partly by its agreement with 13 solids' measured band gaps, and this crystal may have been among them."]}, "values": {"volume_Å3_per_atom": 24.45, "density_g_per_cm3": 4.97, "formation_energy_eV_per_atom": -1.406, "band_gap_eV": 4.73, "least_direct_gap_eV": 4.92, "magnetic_order": "antiferromagnetic", "net_spin_moment_μB_per_formula_unit": 0.0, "largest_atomic_spin_moment_μB": 4.41}, "structure": {"cell": {"a": 4.963}, "sites": [["Tl", "1a", 0, 0, 0], ["Mn", "1b", 0.5, 0.5, 0.5], ["Cl", "3c", 0, 0.5, 0.5]], "relaxed_in": "HSEsol", "starting_structure": "a calculated one from the Materials Project", "before_relaxation": {"space_group": "Pm-3m", "cell": {"a": 5.069}, "sites": [["Tl", "1a", 0, 0, 0], ["Mn", "1b", 0.5, 0.5, 0.5], ["Cl", "3c", 0, 0.5, 0.5]]}}, "notes_on_the_results": {"notes": ["Relaxed TlMnCl₃: space group Pm-3m, 5 atoms in the primitive cell, 24.45 Å³ per atom, 4.97 g/cm³", "Neighbours: Tl has 12 Cl at 3.51 Å [TlCl₁₂ cuboctahedron]. Mn has 6 Cl at 2.48 Å [MnCl₆ octahedron]. Cl has 2 Mn at 2.48 Å (180° apart) and 4 Tl at 3.51 Å.", "Formation energy: −1.406 eV per atom, from hcp Tl (space group P6_3/mmc), antiferromagnetic δ-Mn (space group Im-3m, not its usual form) and Cl₂ molecules.", "Magnetism: antiferromagnetic, with no net moment. Spins are opposed in all of the Mn–Mn pairs at 4.96 Å and in none at 7.02 Å. The spins form alternating (111) layers, 2.9 Å apart. The pairs that Cl bridges at over 140° are Mn–Cl–Mn at 4.96 Å (180°), all opposed. The moments within atomic spheres, whose radii are about 0.4 of each atom's shortest bond and so grow with it, are Mn ±4.41 μB. r²SCAN searched the magnetic orders from four collinear starts, and its best with opposed spins was then relaxed in HSEsol, as were parallel spins. In HSEsol it lies 56 meV per Mn below them. In r²SCAN itself, the best order with opposed spins lies 74 meV per Mn below parallel spins.", "r²SCAN had relaxed the crystal to 25.05 Å³ per atom.", "Band gap (HSEsol): 4.73 eV, indirect. The least direct gap is 4.92 eV. That is in the zone of the magnetic cell, which is twice as large as the crystal's primitive cell and folds its bands. Spin–orbit coupling, which is left out, may narrow this gap. In our tests on 202 insulators with thallium, pooled over methods from PBE and r²SCAN to hybrids and G₀W₀, it took 0.15 eV off the gap in the median, and up to 1.0. On this structure r²SCAN's gap is 3.59 eV, and direct."]}, "run_times": {"this_calculation": ["The learned potential PET-OMat, first guess at the structure, which DFT may not use (5 atoms): 7 s on 4 vCPUs (AMD EPYC).", "r²SCAN single point, 10 runs (spin-polarised): from 3 s (5 atoms, 5×5×5 k-mesh) to 7 s (5 atoms, 500 k-points) on 4 vCPUs (AMD EPYC), summing to 47 s.", "r²SCAN relaxation, 3 runs (spin-polarised): from 5 s (5 atoms, 500 k-points, 2 steps) to 8 s (10 atoms, 4×4×4 k-mesh, 4 steps) on 4 vCPUs (AMD EPYC), summing to 19 s.", "r²SCAN relaxation (10 atoms, 6×6×6 k-mesh, spin-polarised, 2 steps): 4 s on 16 vCPUs (AMD EPYC).", "HSEsol single point, 4 runs (spin-polarised): from 13 s (5 atoms, 32 k-points) to 32 s (10 atoms, 16 k-points) on 16 vCPUs, summing to 82 s.", "PBEsol+U single point, 2 runs (spin-polarised): 3 s (5 atoms, 3×3×3 k-mesh) and 4 s (10 atoms, 2×2×2 k-mesh) on 4 vCPUs (AMD EPYC).", "HSEsol relaxation, 2 runs (spin-polarised, 4 steps): 26 s (5 atoms, 32 k-points) and 2.2 min (10 atoms, 16 k-points) on 16 vCPUs.", "r²SCAN single point with band energies, 2 runs (10 atoms, 6×6×6 k-mesh, spin-polarised): 8 s (bands at 3 k-points) and 11 s (bands at 20 k-points) on 4 vCPUs (AMD EPYC).", "HSEsol single point with band energies (10 atoms, 3×3×3 k-mesh, bands at 2 k-points, spin-polarised): 44 s on 16 vCPUs (AMD EPYC).", "Together these used 83 vCPU-minutes."]}}